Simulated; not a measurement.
{"material": "amorphous SiO₂/largely crystalline HfO₂ with an oxide layer of 75% Mg and 25% Sr", "family": "dipole layers between amorphous silica and largely crystalline hafnia", "design": {"dopant": "Sr", "codopant": "Mg", "share": 75}, "added_cations_1e14_per_cm2": {"Mg": 5.44, "Sr": 1.81}, "method": "Learned potentials made this structure. NEP89 quenched the two films, and PET-MAD relaxed them, and then, with every mass set to 25 u, melted the middle of the stack at 5000 K, held it at 3200 K for 4.5 ps, cooled it to 1400 K in 9 ps and then to 100 K, and relaxed it. r²SCAN at 500 eV (PAW, Γ point, dipole correction) then relaxed it for up to 12 steps, towards 0.12 eV/Å. Atoms tagged 0 stayed where the potentials put them, and those tagged 2 moved as one body. The undoped stacks' and crystalline oxides' values were calculated beforehand in the DFT code, with the same PAW files. A threshold shift is the vacuum step of a blank, which is the same stack with a layer of HfO₂, less this stack's.", "check_against_measurements": "This method missed its check: for six elements, differences between mean shifts were 0.32 V off, where 0.25 was allowed and predicting no change gives 0.44. That supports a large change's direction, and not its size. The other quantities are unchecked. Measured with Sr alone, in other stacks: the most negative of five caps of unknown dose (Kirsch et al., Applied Physics Letters, 2008), whose shifts were 0.25 to 0.6 V in size (Sivasubramani et al., VLSI Symposium 2007).", "limits": "There is no silicon channel, gate metal or fixed charge, and the layer was put at the interface by hand. The potentials have no explicit long-range electrostatics. PET-MAD's energies favour large dipoles more than r²SCAN's do, so it probably exaggerates differences between layers. The slab's free faces can set its gap. The melt's height is fixed by an assumed volume for each oxide, which the added thickness mostly repeats.", "note": "This is one small glass. Its step scatters from glass to glass by 0.6 to 1.2 V, depending on the layer, so only the mean of many is a prediction. A state's shares are as the DFT code divides it among the atoms, and another division would give other shares.", "zero_of_the_shifts": "The blank only adds HfO₂ to HfO₂, which should shift nothing, yet its vacuum step lies 0.26 ± 0.05 V from that of the stack with no layer, for an unknown cause. So the zero of these shifts is unsure by about that much, and those from the blank were mostly more negative than the measured ones.", "threshold_shift_of_all_cells_V": {"mean": -0.595, "standard_error": 0.08, "cells": 128, "mean_from_the_stack_with_no_layer": -0.33}, "r2SCAN": {"vacuum_step_hafnia_less_silica_eV": -2.533, "slab_gap_eV": 3.359, "highest_filled_state_shares": {"O": 0.94, "Si": 0.04, "Hf": 0.0, "Sr": 0.0, "Mg": 0.02}, "lowest_empty_state_shares": {"O": 0.4, "Si": 0.0, "Hf": 0.6, "Sr": 0.0, "Mg": 0.0}, "threshold_shift_V": 0.853, "largest_force_left_eV_per_angstrom": 0.105, "dopants": {"Mg": {"effective_coordination_number": 3.85, "oxygen_bond_angstrom": 1.99, "share_of_its_oxygens_on_Si": 0.89, "share_of_its_oxygens_on_Hf": 0.28}, "Sr": {"effective_coordination_number": 6.3, "oxygen_bond_angstrom": 2.6, "share_of_its_oxygens_on_Si": 0.79, "share_of_its_oxygens_on_Hf": 0.5}}, "Si_O_Si_bridges": 37, "oxygens_on_one_Si": 22, "O_O_bonds": 0}, "structure_from_the_learned_potentials": {"cell_angstrom": [10.5, 10.5, 28.0], "elements": "O O Si O O Si O Si Si O O O Si O O O O O O O O O O Si O O O O O Si Si O Si Si O O O O Si O O O O Si Si O Si Si Si O O Si Si O Si O O O Si O O O Si O Si O O Si O O O Si O O Hf O O O Hf O Hf O O O O O O Hf O O Hf O O O O O Hf O Hf O Hf O Hf O Hf Hf O Hf Hf Hf O Hf O O Hf O O Hf O Hf O Hf O O O O O O O O Hf Hf O Hf O O O O Hf O Hf O O O Sr Mg O Mg Mg O Sr O Mg Mg O O Mg O O O", "tags": "1011100100000111101111000110011001011110001000101000001011010010000110101212212112111221121111211222112222122221212121221122122111121112222112121111111111111111", "positions_angstrom": [[6.864, 7.268, 11.296], [4.267, 9.809, 8.642], [0.476, 1.972, 12.42], [6.258, 0.409, 13.822], [1.644, 1.392, 13.348], [1.011, 0.326, 6.595], [6.202, 9.382, 6.722], [8.845, 2.764, 14.607], [4.406, 6.244, 7.063], [1.91, 1.123, 5.493], [3.037, 5.492, 7.454], [6.726, 3.792, 5.034], [10.164, 8.204, 6.482], [1.188, 6.556, 9.664], [9.693, 2.59, 13.222], [3.828, 3.32, 10.954], [8.485, 3.084, 17.797], [7.624, 4.59, 7.452], [2.385, 9.45, 10.466], [2.547, 4.058, 15.248], [6.112, 2.404, 11.948], [10.388, 0.632, 11.665], [8.337, 10.475, 7.712], [10.288, 6.881, 9.023], [7.386, 8.302, 8.761], [1.962, 3.89, 9.185], [8.178, 9.563, 10.964], [5.408, 3.419, 7.316], [9.9, 5.67, 8.018], [2.414, 2.866, 10.324], [6.038, 6.458, 12.455], [10.489, 1.35, 7.3], [3.357, 1.663, 6.02], [0.676, 7.049, 13.411], [8.288, 2.269, 6.38], [1.781, 7.626, 12.383], [1.177, 2.983, 11.372], [7.256, 2.817, 14.262], [7.874, 8.113, 10.321], [9.252, 4.658, 5.53], [2.946, 2.609, 7.301], [0.332, 9.541, 5.869], [4.852, 7.37, 13.006], [2.288, 4.052, 7.629], [7.985, 3.82, 6.062], [8.599, 2.178, 9.016], [5.403, 3.635, 11.144], [4.647, 9.438, 7.101], [2.794, 10.359, 9.189], [0.233, 6.815, 5.847], [1.908, 10.267, 7.819], [6.268, 4.406, 8.305], [8.918, 1.454, 7.618], [4.84, 5.424, 5.698], [6.019, 1.97, 13.54], [10.433, 8.205, 8.096], [10.152, 8.247, 13.839], [6.252, 3.789, 9.774], [7.622, 9.087, 7.375], [9.18, 7.158, 10.182], [4.16, 0.255, 6.248], [5.475, 5.844, 8.272], [2.672, 9.768, 15.6], [4.175, 7.852, 6.854], [10.364, 5.351, 6.485], [8.543, 8.26, 6.322], [1.026, 4.237, 6.628], [2.267, 5.51, 15.777], [1.789, 6.609, 14.641], [4.233, 2.712, 5.104], [2.681, 1.357, 9.796], [5.255, 3.833, 5.719], [8.107, 8.015, 19.095], [6.768, 0.89, 22.906], [2.009, 9.58, 18.798], [6.772, 4.389, 22.916], [1.517, 0.888, 22.906], [5.629, 2.538, 17.208], [2.813, 9.63, 22.537], [0.491, 7.972, 19.158], [6.806, 2.641, 18.818], [9.539, 2.637, 21.147], [2.917, 1.145, 18.655], [0.488, 2.714, 17.244], [3.285, 0.77, 15.844], [9.21, 7.889, 22.958], [6.817, 6.136, 20.954], [4.563, 0.855, 17.486], [6.027, 4.452, 19.29], [6.813, 9.639, 20.949], [1.996, 5.776, 18.944], [0.429, 0.786, 19.136], [3.021, 4.152, 18.826], [5.628, 7.89, 19.266], [6.818, 2.646, 20.952], [9.457, 6.616, 16.192], [9.815, 4.552, 17.184], [1.565, 6.134, 20.954], [2.815, 2.633, 22.54], [6.769, 7.891, 22.907], [4.503, 7.729, 17.448], [4.032, 8.726, 15.623], [8.065, 9.636, 22.532], [4.285, 9.632, 21.147], [0.151, 0.887, 21.432], [8.066, 2.635, 22.536], [6.962, 5.88, 13.689], [8.066, 6.136, 22.539], [2.814, 6.131, 22.542], [0.15, 7.886, 21.433], [3.959, 7.883, 22.964], [9.53, 1.222, 17.542], [3.963, 4.382, 22.966], [1.56, 9.454, 16.788], [5.4, 7.884, 21.436], [8.977, 9.704, 17.399], [4.288, 6.134, 21.153], [8.634, 6.78, 14.388], [1.517, 7.883, 22.909], [0.154, 4.387, 21.437], [5.65, 0.881, 19.301], [7.122, 9.746, 18.778], [9.21, 0.884, 22.958], [9.537, 9.638, 21.141], [5.412, 5.08, 11.85], [3.958, 0.878, 22.96], [1.568, 2.643, 20.953], [8.119, 0.974, 18.99], [0.399, 4.413, 19.304], [3.874, 9.553, 18.148], [6.932, 6.249, 18.872], [5.404, 4.386, 21.44], [6.133, 6.532, 17.08], [1.673, 2.66, 18.865], [6.077, 9.89, 17.037], [4.29, 2.636, 21.153], [1.564, 9.634, 20.95], [9.213, 4.385, 22.96], [5.399, 0.884, 21.434], [7.569, 8.405, 14.626], [9.568, 7.843, 17.776], [1.521, 4.386, 22.915], [9.14, 4.175, 15.338], [9.538, 6.136, 21.15], [5.482, 4.515, 15.517], [2.868, 2.298, 14.533], [2.928, 7.504, 18.74], [5.984, 9.391, 15.02], [1.571, 9.958, 12.315], [10.12, 5.873, 13.23], [8.667, 10.138, 13.431], [3.607, 6.131, 16.452], [2.377, 7.531, 10.588], [8.901, 0.728, 10.278], [4.706, 2.635, 14.148], [2.246, 9.478, 14.101], [3.259, 7.793, 13.843], [1.175, 5.566, 17.04], [8.804, 5.782, 18.388], [9.132, 1.434, 15.521]]}, "structure_after_r2SCAN": {"cell_angstrom": [10.5, 10.5, 28.0], "elements": "O O Si O O Si O Si Si O O O Si O O O O O O O O O O Si O O O O O Si Si O Si Si O O O O Si O O O O Si Si O Si Si Si O O Si Si O Si O O O Si O O O Si O Si O O Si O O O Si O O Hf O O O Hf O Hf O O O O O O Hf O O Hf O O O O O Hf O Hf O Hf O Hf O Hf Hf O Hf Hf Hf O Hf O O Hf O O Hf O Hf O Hf O O O O O O O O Hf Hf O Hf O O O O Hf O Hf O O O Sr Mg O Mg Mg O Sr O Mg Mg O O Mg O O O", "tags": "1011100100000111101111000110011001011110001000101000001011010010000110101212212112111221121111211222112222122221212121221122122111121112222112121111111111111111", "positions_angstrom": [[6.822, 7.273, 11.18], [4.267, 9.809, 8.642], [0.592, 1.954, 12.349], [6.585, 0.287, 13.683], [1.575, 1.372, 13.466], [1.011, 0.326, 6.595], [6.202, 9.382, 6.722], [9.011, 2.793, 14.407], [4.406, 6.244, 7.063], [1.91, 1.123, 5.493], [3.037, 5.492, 7.454], [6.726, 3.792, 5.034], [10.164, 8.204, 6.482], [1.165, 6.559, 9.704], [9.709, 2.588, 12.953], [3.991, 3.349, 10.947], [8.904, 3.122, 17.571], [7.624, 4.59, 7.452], [2.357, 9.419, 10.39], [3.019, 4.154, 15.008], [6.3, 2.34, 11.86], [10.554, 0.634, 11.525], [8.337, 10.475, 7.712], [10.288, 6.881, 9.023], [7.386, 8.302, 8.761], [2.049, 3.896, 9.204], [8.252, 9.561, 10.957], [5.408, 3.419, 7.316], [9.9, 5.67, 8.018], [2.578, 2.885, 10.321], [6.451, 6.36, 12.467], [10.489, 1.35, 7.3], [3.357, 1.663, 6.02], [1.362, 6.884, 13.038], [8.288, 2.269, 6.38], [2.644, 7.18, 12.106], [1.409, 2.981, 11.429], [7.407, 2.778, 14.179], [7.904, 8.134, 10.295], [9.252, 4.658, 5.53], [2.946, 2.609, 7.301], [0.332, 9.541, 5.869], [5.588, 7.271, 13.495], [2.288, 4.052, 7.629], [7.985, 3.82, 6.062], [8.599, 2.178, 9.016], [5.558, 3.638, 11.196], [4.647, 9.438, 7.101], [2.805, 10.382, 9.172], [0.233, 6.815, 5.847], [1.908, 10.267, 7.819], [6.268, 4.406, 8.305], [8.918, 1.454, 7.618], [4.84, 5.424, 5.698], [6.237, 1.839, 13.435], [10.433, 8.205, 8.096], [10.827, 8.181, 13.107], [6.338, 3.902, 9.811], [7.622, 9.087, 7.375], [9.182, 7.144, 10.189], [4.16, 0.255, 6.248], [5.475, 5.844, 8.272], [3.001, 9.736, 15.303], [4.175, 7.852, 6.854], [10.364, 5.351, 6.485], [8.543, 8.26, 6.322], [1.026, 4.237, 6.628], [2.678, 5.581, 15.579], [2.286, 6.723, 14.482], [4.233, 2.712, 5.104], [2.805, 1.368, 9.799], [5.255, 3.833, 5.719], [8.53, 8.043, 18.768], [7.202, 0.926, 22.599], [2.397, 9.628, 18.508], [7.205, 4.425, 22.609], [1.951, 0.924, 22.599], [6.024, 2.54, 16.906], [3.247, 9.666, 22.23], [0.884, 7.999, 18.852], [7.189, 2.654, 18.512], [9.972, 2.674, 20.84], [3.351, 1.235, 18.278], [0.9, 2.748, 16.942], [3.564, 0.738, 15.593], [9.644, 7.926, 22.651], [7.25, 6.172, 20.647], [4.98, 0.827, 17.103], [6.453, 4.483, 18.988], [7.247, 9.675, 20.642], [2.433, 5.847, 18.621], [0.854, 0.841, 18.87], [3.444, 4.211, 18.587], [6.062, 7.928, 18.996], [7.251, 2.682, 20.645], [9.975, 6.658, 15.841], [10.204, 4.569, 16.892], [1.999, 6.17, 20.647], [3.249, 2.669, 22.233], [7.203, 7.927, 22.6], [4.896, 7.8, 17.236], [4.344, 8.716, 15.417], [8.498, 9.672, 22.226], [4.719, 9.668, 20.84], [0.585, 0.923, 21.126], [8.5, 2.672, 22.23], [7.673, 5.71, 13.308], [8.499, 6.172, 22.232], [3.248, 6.167, 22.235], [0.584, 7.922, 21.126], [4.392, 7.92, 22.657], [9.939, 1.256, 17.289], [4.397, 4.418, 22.659], [1.89, 9.418, 16.501], [5.833, 7.92, 21.129], [9.396, 9.747, 17.081], [4.722, 6.17, 20.846], [9.278, 6.661, 13.99], [1.951, 7.919, 22.602], [0.588, 4.423, 21.13], [6.051, 0.889, 18.972], [7.531, 9.752, 18.466], [9.644, 0.92, 22.65], [9.97, 9.674, 20.834], [5.582, 5.018, 12.076], [4.392, 0.914, 22.653], [2.002, 2.679, 20.646], [8.514, 0.991, 18.697], [0.823, 4.464, 19.005], [4.256, 9.615, 17.906], [7.348, 6.283, 18.552], [5.838, 4.422, 21.133], [6.519, 6.59, 16.785], [2.111, 2.719, 18.565], [6.449, 9.76, 16.74], [4.724, 2.672, 20.846], [1.997, 9.67, 20.643], [9.647, 4.421, 22.653], [5.833, 0.92, 21.127], [8.192, 8.27, 14.304], [9.993, 7.88, 17.439], [1.954, 4.422, 22.608], [9.397, 4.213, 15.08], [9.972, 6.172, 20.843], [5.72, 4.497, 15.241], [3.029, 2.3, 14.381], [3.347, 7.605, 18.597], [6.401, 8.99, 14.618], [1.55, 9.813, 12.201], [10.838, 5.673, 13.048], [9.038, 10.161, 13.368], [3.933, 6.14, 16.446], [2.599, 7.507, 10.239], [8.935, 0.749, 10.27], [4.904, 2.463, 14.028], [2.685, 9.456, 13.762], [3.784, 7.805, 13.594], [1.537, 5.578, 16.773], [9.21, 5.844, 18.038], [9.405, 1.494, 15.316]]}, "run_times": ["melt and quench of 2 cells with the learned potential PET-MAD, 64 runs (160 atoms): 2,382 to 5,599 s each on 4 vCPUs (AMD EPYC, Intel Xeon).", "r²SCAN relaxation, 128 runs (160 atoms): 110 to 929 s each on 16 vCPUs (AMD EPYC, Intel Xeon).", "HSE06 single point, 4 runs (160 atoms): 426 to 671 s each on 16 vCPUs (AMD EPYC)."]}